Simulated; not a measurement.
{"defect": "a dangling bond on Ge, backed by two Si and one Ge", "passivant": "Cl", "place": "0.5 Å into the Si₀.₅Ge₀.₅ from interface 2, relaxed Si₀.₅Ge₀.₅(001) under SiO₂", "stack": "SiO₂ on relaxed Si₀.₅Ge₀.₅(001)", "series": ["one dangling bond's passivants (at H109, a dangling bond on Ge, backed by two Si and one Ge) in a stack of SiO₂ on relaxed Si₀.₅Ge₀.₅(001), by the passivant", "Cl on the dangling bonds in a stack of SiO₂ on relaxed Si₀.₅Ge₀.₅(001)", "Cl, at the dangling bond that H109 leaves in a stack of SiO₂ on relaxed Si₀.₇₅Ge₀.₂₅(001), and in stacks of the same bonding, by the channel's share of Ge"], "model": "The clean cell has 212 atoms and is 11.1 × 11.1 Å in the plane. It repeats 18 Å of Si₀.₅Ge₀.₅ and 12 Å of amorphous SiO₂, with no vacuum. In the plane the Si₀.₅Ge₀.₅ has r²SCAN's lattice constant (a = 5.550 Å). The alloy is ordered, but its atoms that bond to the film's anions are all Si, and those that bear H are Ge. Its band edges are those of a 16-atom cell, which in r²SCAN lay within 0.06 eV (about 10% of the gap) of the mean of six random 64-atom ones. The film is one small, fully bonded network of about 2.2 g/cm³, which stands in for the glass. The channel's atoms with one, two and three bonds to O number 5, 2 and 1 at interface 1, and 4, 3 and 2 at interface 2. The cell is one of 48 networks that were annealed by switching bonds under a model of springs, with four H atoms on chosen sorts of site. The learned potential PET-MAD relaxed the lowest, and r²SCAN chose among eight for a low energy, a clean gap, a small field in the channel and a usual density. The cell was aged until 47 anneals and pushes with PET-MAD proposed nothing that r²SCAN put 0.01 eV lower. r²SCAN then relaxed its atoms and its period. A real interface has many local structures, and this is only one.", "method": "Plane-wave PAW DFT in our DFT code, with waves that fade out about a cutoff of 510 eV and end at 561, the one k-point (¼, ¼, ¼) and 0.01 eV of Gaussian smearing. The meta-GGA r²SCAN and the screened hybrid HSE06 each relaxed all the atoms, at a fixed lattice. The learned potential PET-MAD, which knows no charge, relaxed 10 starts of the bare defect and 40 with the passivant, and proposed their forms. Rough neutral single points, and then the relaxed states' orbitals, suggested which charges could be stable with the Fermi level between about -1.6 and 2.5 eV on HSE06's scale below. No charge past ±4 was tried, nor past ±2 in a cell that differs from the clean one only by an O atom or an added H. r²SCAN relaxed the likeliest forms, and any that were built by rule, with the charge +1, 0 or −1 when bare and 0 with the passivant. In each charge that the passivated one held, it also relaxed any new form among the lowest two that another learned potential found from those forms and 32 or more distortions. For the passivated defect that search had two rounds, whose starts and forms are counted together, repeats included. The second had more and other distortions, and handed up to twice as many forms to r²SCAN. HSE06 relaxed the lowest of them, and further starts. Each charge's lowest state was then solved again with a free spin and a search for lower electronic states. A charge counts only if it stays at the defect, and its periodic images are removed by this study's own solution of Komsa and Pasquarello's model for layered dielectrics. The single points are only of the charges that HSE06 holds. So small a cell can't show a shallow level. A layer's band edges are calculated apart, in the same functional on a k-mesh, and lined up by the potential at its inner atoms. They are the bulk material's, and lack a thin layer's confinement, though a monolayer's are those of the lone sheet. A crystal's have r²SCAN's shift from spin–orbit coupling, which nothing else has, and a glass's lie in the tails of its bands. No energy has vibrations or temperature.", "known_errors": "Against 10 measured activation energies of H₂'s reaction with dangling bonds and of the H's loss, with zero-point terms, HSE06 was 0.35 eV off on average (16% of their size). That missed our marks, but beat predicting no change between like cases. The others' mean misses were: HISS 0.36 eV (17%), r²SCAN 0.39 eV (18%). At the Si and Ge of a channel, its barriers counted from H₂ in the gas were on average 0.33 eV too low (21%), and its energies to free an H atom 0.48 eV too high (18%). Some of the measured barriers count from H₂ dissolved in the oxide, which could move that first error by 0.1 eV (6%) either way. Those are all in Si, SiGe, SiC or SiO₂, and no other material's, passivant's or step's energy was checked. r²SCAN's anharmonic X–H stretches were on average 2.6% from 12 measured ones, some of them on free surfaces. That failed our check, as it did no better between like cases than predicting no change. Against 10 measured levels of dangling bonds at Si and SiC under SiO₂, HSE06 was 0.58 eV off on average (28% of the gap). That failed our check, as it did no better between like cases than predicting no change. On Si its +1/0 levels were on average 0.31 eV too low (28%), and its 0/−1 levels 0.13 eV too high (12%). On SiC those of a C adatom over a second-layer C, which may not be the measured centre, were 2.01 eV too high (62%). Against 46 measured levels of main-group defects in bulk crystals, placed in the middle of such stacks' channels, HSE06 gave a value for 43, and was 0.13 eV off on average (7% of the gap). That missed our marks, but beat predicting no change between like cases. Against 24 measured levels of transition metals placed likewise, HSE06 was 0.18 eV off on average (13% of the gap). That passed our check. Against 9 measured levels in insulators, which are less surely assigned, HSE06 gave a value for 7, and was 0.54 eV off on average (8% of the insulator's calculated gap), mostly too low. That missed our marks, but beat predicting no change between like cases. Against 36 measured valence offsets at insulators, HSE06 was 0.73 eV off on average (36% of their size), mostly too low. That missed our marks, but beat predicting no change between like cases. HSE06's isotropic hyperfine couplings were a median of 22% from 9 measured ones. That missed our marks, but beat predicting no change between like cases. This stack's HSE06 barrier for electrons from Si₀.₅Ge₀.₅ into amorphous SiO₂, as a mean over its interfaces, is 0.82 eV (27%) under one laboratory's measurement. A 4×4 k-mesh moved r²SCAN's formation energies of seven defects by up to 0.03 eV (about 1%) in a stack on Si that is 12 Å wide, and a Si vacancy's by 0.18 eV (about 5%) in one of 11 Å. The search for forms had one round unless the method says two, and it can miss a lower one, above all in a glass. After one round, a harder search put some charge over 0.1 eV lower in r²SCAN in 18 of 70 random defects, by 0.55 eV on average (19% of those formation energies) and up to 1.3. After two, a third round did so in 8 of 50 others, by 0.47 eV on average (23% of those formation energies) and up to 1.0. A state with fewer than two unpaired electrons had our DFT code's light search for lower electronic states, and its standard one lowered none of 180 such states. In 139 defects, VASP's r²SCAN levels on the same structures differed by 0.02 eV on average (0.8% of the first layer's HSE06 gap). In 73 cases drawn at random, a wider search from another seed found a passivated form over 0.1 eV lower in r²SCAN for 21, by up to 3.44 eV (74% of its binding energy). In 69 cases, VASP's r²SCAN binding energy on the same structures differed by 0.03 eV on average (0.5%).", "notes": ["The stack was built round an H atom at this site, so a larger passivant may have less room than one that was there as the insulator grew.", "In each charge the search preferred forms in which the passivant stays as a cap on that atom. One with other bonds can be lower.", "Bare: At a level outside the gap of Si₀.₅Ge₀.₅, one of the two charges would in time give its carrier to those bands. It stays at the defect here, since this thin cell's gap is wider or its own atoms hold it.", "With the passivant: No other charge was run, as no form had an orbital at the defect that could take one in that range. This cell can't show a shallow level.", "With the passivant: The defect may have further levels in its own layer's wider gap, since a charge whose orbital lies in the bands of Si₀.₅Ge₀.₅ can't be kept on it here."], "conventions": "Edges, levels and orbitals count from each functional's own valence edge of Si₀.₅Ge₀.₅, where that layer comes nearest to the bare defect. A built-in field makes that edge vary with depth, which moves any energy that changes the charge. A binding energy is what it takes to remove the passivant, and a reaction energy is negative where passivation gives energy off. An energy at an edge or at mid-gap has the Fermi level there in Si₀.₅Ge₀.₅, and each defect in its lowest held charge. Atoms keep their numbers in the clean stack, added ones follow those, and z runs across the layers. Each near atom is at its periodic image nearest the defect, so a bond may cross the cell's edge. An IAO charge is an atom's charge in our DFT code's intrinsic atomic orbitals.", "band_edges_eV": {"HSE06": {"Si₀.₅Ge₀.₅": {"valence": 0.0, "conduction": 0.93}, "amorphous SiO₂": {"valence": -4.26, "conduction": 3.21}}, "HISS": {"Si₀.₅Ge₀.₅": {"valence": 0.0, "conduction": 1.18}, "amorphous SiO₂": {"valence": -4.79, "conduction": 3.75}}, "TASK": {"Si₀.₅Ge₀.₅": {"valence": 0.0, "conduction": 0.9}, "amorphous SiO₂": {"valence": -4.02, "conduction": 4.48}}, "r²SCAN": {"Si₀.₅Ge₀.₅": {"valence": 0.0, "conduction": 0.6}, "amorphous SiO₂": {"valence": -3.64, "conduction": 2.73}}, "G₀W₀ from HSE06, in the bulk crystal, on HSE06's scale, with no like correction to the defect's levels": {"known_error": "G₀W₀'s edges aren't shown to be better than the hybrids'. It has no vertex terms or vibrations, its gap of Si is 1.41 eV, or 26% over the 1.12 measured at room temperature, and a start from r²SCAN made seven crystals' gaps 6 to 15% narrower.", "Si₀.₅Ge₀.₅": {"valence": -0.55, "conduction": 0.62}}}, "binding_energy_eV": {"against a free Cl atom": {"with both in charge 0": {"HSE06": 3.25, "HISS": 3.3, "r²SCAN": 3.42}, "at the valence edge": {"HSE06": 3.25, "HISS": 3.3, "r²SCAN": 3.34}, "at mid-gap": {"HSE06": 2.93, "HISS": 3.15, "r²SCAN": 3.04}, "at the conduction edge": {"HSE06": 2.46, "HISS": 2.56, "r²SCAN": 2.74}}}, "reaction_energy_at_mid-gap_eV": {"exchanging atoms with Cl₂ molecules": {"HSE06": -1.62, "HISS": -1.94, "r²SCAN": -1.74}, "from HCl, giving off 1/2 H₂": {"HSE06": -0.64, "HISS": -0.92, "r²SCAN": -0.78}}, "effect on the gap of Si₀.₅Ge₀.₅": {"bare, it has a deep level in the gap; with the passivant, it is neutral across the gap": ["HSE06", "HISS"], "bare, it has the charge −1 across the gap, as a fixed charge or an ionised acceptor; with the passivant, it is neutral across the gap": ["r²SCAN"]}, "lowest_held_charges_as_the_Fermi_level_rises_through_that_gap": {"bare": {"HSE06": ["0", "−1"], "HISS": ["0", "−1"], "TASK": ["−1"], "r²SCAN": ["−1"]}, "passivated": {"HSE06": ["0"], "HISS": ["0"], "r²SCAN": ["0"]}}, "charge_transition_levels_eV": {"bare": {"+1/0": {"HSE06": -0.48, "HISS": -0.38, "TASK": -0.88, "r²SCAN": -0.71}, "0/−1": {"HSE06": 0.14, "HISS": 0.44, "TASK": -0.04, "r²SCAN": -0.09}}, "passivated": "No deep level was found."}, "agreement_of_the_functionals": {"spread_of_the_binding_energy_at_mid-gap": "0.22 eV, or 8% of HSE06's binding energy", "all_give_the_reaction_with_the_elements_one_sign": true, "all_give_one_effect_on_the_gap": false}, "bare_at_mid-gap_in_HSE06": [{"charge": "−1", "net_spin_moment_mu_B": 0, "atoms": [{"atom": "Ge3", "bonds_angstrom": {"Si108": 2.394, "Si12": 2.464, "Ge11": 2.534}, "bond_angles_degrees": [86.6, 97.1, 101.0], "iao_charge": -0.3, "iao_charge_in_the_clean_stack": -0.03}], "largest_move_of_a_host_atom_angstrom": {"within 5 Å": 0.45, "beyond": 0.14}, "localised_orbitals": [{"eV": -0.3, "spin": "both", "filling": 1.0, "share_on_the_near_atoms": 0.6, "largest_shares": {"Ge3": 0.34, "Si12": 0.08}}], "included_correction_for_periodic_images_eV": 0.05}], "passivated_in_HSE06": [{"charge": "0", "net_spin_moment_mu_B": 0, "atoms": [{"atom": "Cl213", "bonds_angstrom": {"Ge3": 2.172}, "iao_charge": -0.29}, {"atom": "Ge3", "bonds_angstrom": {"Cl213": 2.172, "Si108": 2.325, "Si12": 2.396, "Ge11": 2.484}, "bond_angles_degrees": [96.9, 100.4, 107.7, 109.3, 120.2, 123.8], "iao_charge": 0.17, "iao_charge_in_the_clean_stack": -0.03}], "new_bonds_angstrom": {"Ge3–Cl213": 2.17}, "largest_move_of_a_host_atom_angstrom": {"within 5 Å": 0.28, "beyond": 0.11}, "included_correction_for_periodic_images_eV": 0.0, "near_atoms_angstrom": {"Ge3": [-0.84, -0.42, 0.55], "Cl213": [0.84, 0.42, -0.55], "Si12": [0.44, -1.87, 1.96], "Si108": [-2.4, -1.17, -1.01], "Ge11": [-2.27, 1.04, 1.95], "O200": [-1.83, 1.95, -1.84], "O110": [1.22, 3.4, 0.51], "Si2": [2.28, -2.76, 0.73], "O211": [-1.96, -2.18, -2.19], "O111": [3.22, 1.75, 0.44], "O163": [-3.21, -1.98, 0.12], "O172": [-3.39, -0.08, -1.69], "O177": [0.45, 2.17, -3.17], "Si15": [3.5, 0.78, 1.72], "O194": [2.53, -1.5, -2.74], "Si4": [2.66, 3.12, -0.21], "O191": [2.56, 2.97, -1.85], "Si118": [2.05, 2.37, -3.29], "O210": [2.79, 0.96, -3.63]}}], "higher_forms_with_the_passivant": {"charge 0": {"r²SCAN": [{"eV_higher": 0.47, "net_spin_moment_mu_B": 0, "new_bonds_angstrom": {"Ge3–Cl213": 2.21, "Si4–Si15": 2.46, "Si7–O111": 1.63}, "broken_bonds_angstrom": {"Si4–O111": 3.09, "Si7–Si15": 2.98}}]}}, "run_times": ["r²SCAN relaxation in our DFT code, 6 runs (211 to 212 atoms): 49 to 335 s each on 16 vCPUs (AMD EPYC, Intel Xeon).", "search of the defect's forms with the learned potential PET-MAD, 3 runs (211 to 212 atoms): 181 to 246 s each on 16 vCPUs (AMD EPYC, Intel Xeon).", "r²SCAN single point with a search for lower states in our DFT code, 4 runs (211 to 212 atoms): 129 to 310 s each on 16 vCPUs (AMD EPYC, Intel Xeon).", "r²SCAN rough single points on the proposed forms in our DFT code, 3 runs (211 to 212 atoms): 36 to 120 s each on 16 vCPUs (AMD EPYC, Intel Xeon 6975P-C, Intel Xeon Platinum 8488C).", "HSE06 relaxation in our DFT code, 4 runs (211 to 212 atoms): 303 to 751 s each on 16 vCPUs (AMD EPYC, Intel Xeon).", "HSE06 single point with a search for lower states in our DFT code, 2 runs (212 atoms): 35 to 36 s each on one H100.", "HSE06 single point with a search for lower states in our DFT code, 3 runs (211 atoms): 487 to 883 s each on 32 vCPUs (AMD EPYC, Intel Xeon).", "HISS single point with a search for lower states in our DFT code, 3 runs (211 atoms): 709 to 1,340 s each on 32 vCPUs (Intel Xeon).", "HISS single point with a search for lower states in our DFT code (212 atoms): 56 s on one H200.", "TASK single point with a search for lower states in our DFT code, 4 runs (211 to 212 atoms): 108 to 173 s each on 16 vCPUs (AMD EPYC).", "r²SCAN relaxation in our DFT code, 4 runs (212 atoms): 12 s each on one H100.", "relaxations with a learned potential, and not DFT, 2 runs (212 atoms): 6 to 11 s each on one shared H100.", "r²SCAN single point with a search for lower states in our DFT code (212 atoms): 11 s on one H100.", "HSE06 relaxation in our DFT code (212 atoms): 15 s on one H100.", "HISS single point with a search for lower states in our DFT code (212 atoms): 50 s on one H100."]}